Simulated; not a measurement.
{"formula": "CoRhSi", "space_group": "Cmcm", "property": "orbital make-up of the electronic states", "method": {"name": "r²SCAN, with Löwdin's projections of the states", "program": "our DFT code", "known_error": "In our tests on 61 crystals, our DFT code and VASP agreed within 0.05 eV on a centre and 1 point on a share nine times in ten, but another choice of orbitals often changes a share by 10 to 60% of itself, and typically moves a centre by 0.1 eV, or by 0.3 for an early metal's d and 0.7 for a metal's p."}, "notes": ["Our DFT code projects the states on free atoms' orbitals, made orthogonal by Löwdin's method, and our own script averages over energy, so counts and shares are approximate.", "A shell's centre is the mean energy of the middle 80% of its filled states, over all its element's atoms, and its marks are the means around their 10% and 90% points. Its count includes its share of the bonds, so a formally empty shell has one too.", "Energies are from the Fermi level, and states are counted down to −12 eV, or −17 for Si 3p. A shell may have gaps between its marks, so its centre is a mean and needn't be a level. Weight in a distant band can pull a mark far out, and the centre too.", "Densities of states are of both spins, and are converged to about 5%, except beside narrow peaks and in dips. Those at the Fermi level are averaged over about 0.1 eV, so beside a steep edge they take in its tail.", "The rest of the states lies in shells that aren't named, such as most elements' outer s, or in no orbital, as between the atoms. Most metals' empty p shells aren't projected on, so their neighbours' counts and shares take in part of that weight.", "The remaining notes are on the crystal's structure and ground state.", "r²SCAN puts the magnetic metals Cr, Fe and Co too low in energy beside many of their compounds, so one that has been made can seem unstable, most of all where that element is among its competing phases.", "r²SCAN can give a metal moments that are too large, or that the real one lacks, and can choose the wrong order."], "caution": "The crystal's structure or ground state is in some doubt; see the notes after the results.", "structure": {"cell": {"a": 3.736, "b": 8.215, "c": 4.745}, "sites": [["Co", "4a", 0, 0, 0], ["Rh", "4c", 0, 0.297, 0.25], ["Si", "4c", 0, 0.6064, 0.25]], "relaxed_in": "r²SCAN", "starting_structure": "a calculated one from the Alexandria database"}, "values": {"filled_shells": {"Co 3d": {"electrons_per_atom": 7.8, "centre_eV": -2.58, "lower_mark_eV": -5.0, "upper_mark_eV": -0.9}, "Rh 4d": {"electrons_per_atom": 8.4, "centre_eV": -3.35, "lower_mark_eV": -6.0, "upper_mark_eV": -1.1}, "Si 3p": {"electrons_per_atom": 2.9, "centre_eV": -4.99, "lower_mark_eV": -7.7, "upper_mark_eV": -1.8}}, "states_at_the_fermi_level_per_eV_per_atom": 0.55, "mean_states_per_eV_per_atom_in_ranges_from_the_fermi_level": {"−1.5 to 0 eV": 0.81, "−0.3 to 0 eV": 0.4, "0 to 0.3 eV": 0.55, "0 to 1.5 eV": 0.57}, "shares_at_the_fermi_level_percent": {"Co 3d": 42, "Rh 4d": 37, "Si 3p": 12, "the rest": 10}, "states_at_the_fermi_level_per_eV_per_atom_of_its_element": {"Co 3d": 0.68, "Rh 4d": 0.61, "Si 3p": 0.19}}, "ground_state": {"method": "r²SCAN", "program": "our DFT code", "energy_above_hull_meV_per_atom": 35, "magnetic_order": "antiferromagnetic"}, "notes_on_the_results": {"notes": ["Within 1.5 eV of the Fermi level the density of states, per eV and atom and averaged over about 0.1 eV, is highest (1.23) at −0.90 eV. Within 1.5 eV of the Fermi level it is lowest (0.37) at −0.25 eV.", "The remaining notes are on the crystal's structure and ground state.", "The crystal's relaxation moved far from the starting structure.", "The crystal's relaxation began in space group Pnma with 12 atoms in the primitive cell, and ended within 0.03 Å of the higher symmetry of space group Cmcm."]}, "run_times": {"this_property": ["Our DFT code, r²SCAN single point with density of states (24 atoms, 200 k-points, 1,008-point k-mesh for the density of states, spin-polarised): 4.7 min on 16 vCPUs (Intel Xeon)."]}}